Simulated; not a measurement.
{"material": "β-Al₀.₅In₀.₂₅Ga₁.₂₅O₃/β-Ga₂O₃ on β-Al₀.₇₅Ga₁.₂₅O₃(010)", "family": "junctions of β-Ga₂O₃'s alloys", "design": {"substrate": "beta-Al0.75Ga1.25O3", "face": "010", "first": "beta-Al0.5In0.25Ga1.25O3", "second": "beta-Ga2O3"}, "junction": "β-Al₀.₅In₀.₂₅Ga₁.₂₅O₃/β-Ga₂O₃ on β-Al₀.₇₅Ga₁.₂₅O₃(010)", "structure": "β-gallia", "substrate": "β-Al₀.₇₅Ga₁.₂₅O₃", "face": "(010)", "method": {"program": "dft", "version": "0.2.0 for most permittivities and relaxations of superlattices", "settings": "PAW at 520 eV. Each layer is relaxed in r²SCAN as a strained bulk crystal. Its band edges are those of a dielectric-dependent hybrid, which is PBE0 with its share of exact exchange set once to the inverse of the layer's electronic permittivity in r²SCAN. r²SCAN adds the shifts from a finer k-mesh and from spin–orbit coupling. The potentials at the atoms of an r²SCAN superlattice line up the two layers, whose middles are held while the interfaces relax, and the barriers are the mean of its two interfaces'."}, "check_against_measurements": {"summary": "The barrier for electrons was compared with 10 measured junctions of β-(Al,Ga)₂O₃ on β-Ga₂O₃ (Bhuiyan et al., 2020, 2021 and 2023; Wakabayashi et al., 2018), each a valence offset from photoemission plus measured gaps, with up to 52% Al, which was rounded to eighths. Its mean error was 0.07 eV in a value and 0.12 eV in a change between two junctions, but nine of the ten come from one laboratory and are uncertain by 0.15 to 0.2 eV, and four are on (100), which isn't offered here since its calculated value depends by up to 0.2 eV on where the alloy's cell is cut. The barrier for holes, on which the type of alignment rests, failed its check, and the face's effect, alloys with In or more Al, other substrates and the gaps are unchecked.", "properties": {"barrier for electrons": {"bar": "met", "least_change_taken_as_resolved": "0.2 eV"}}, "failed": {"barrier for holes": "an error in a change of 0.133 eV, against a bar of 0.06 and 0.125 for predicting no change"}}, "warnings": "An alloy is one small ordered cell, the interfaces are undoped, and the atoms don't vibrate. Whether a layer could be grown, or would relax its strain, separate or take another structure, is untested.", "definitions": "The barrier for electrons is the second layer's conduction edge less the first's, and that for holes is the first's valence edge less the second's. Of the four methods, the last is the result, and the only one that the check against measurements speaks of. The substrate only sets the lattice in the plane. Strain is positive under tension, against a lattice that in an alloy is interpolated linearly between calculated ones.", "barriers_from_the_first_layer_into_the_second_eV": {"r²SCAN": {"electrons": -0.197, "holes": 0.254}, "HSE06": {"electrons": -0.154, "holes": 0.255}, "dielectric-dependent hybrid": {"electrons": -0.202, "holes": 0.168}, "that hybrid with spin–orbit coupling": {"electrons": -0.202, "holes": 0.167}}, "calculated_alignment": "staggered (type II)", "layers": [{"material": "β-Al₀.₅In₀.₂₅Ga₁.₂₅O₃", "is_an_ordered_model_of_an_alloy": true, "strains_along_the_cell_vectors_in_the_plane_percent": [-1.31, -1.93], "principal_strains_in_the_plane_percent": [-2.28, -1.17], "strain_along_the_growth_percent": 0.86, "mean_bonds_A": {"In–O": 2.119, "Ga–O": 1.984, "Al–O": 1.945, "Ga–O in tetrahedra": 1.835}, "electronic_permittivity_r2scan": 3.58, "share_of_exact_exchange": 0.28, "orbitals_of_the_edges_r2scan": {"valence": {"O 2p": 0.983, "Ga 3d": 0.01}, "conduction": {"O 2s": 0.3, "O 2p": 0.068, "In 5s": 0.128, "Ga 4s": 0.417, "Ga 4p": 0.006, "Al 3s": 0.075}}, "gap_eV": {"r²SCAN": 3.104, "HSE06": 4.21, "dielectric-dependent hybrid": 5.238, "that hybrid with spin–orbit coupling": 5.239}, "structure_before_relaxing_A": {"symbols": ["O", "O", "O", "O", "O", "O", "O", "O", "O", "O", "O", "O", "In", "Ga", "Al", "Al", "Ga", "Ga", "Ga", "Ga"], "cell": [[5.738, 0.0, 0.0], [-2.903396, 11.732079, 0.0], [0.0, 0.0, 3.086092]], "positions": [[0.15212, 1.935793, 0.0], [2.728206, 2.02965, 0.0], [0.034582, 5.819111, 0.0], [2.800022, 5.912968, 0.0], [0.106397, 9.70243, 0.0], [2.682484, 9.796286, 0.0], [4.25172, 0.046928, 1.543046], [1.558095, 3.83639, 1.543046], [4.134182, 3.930247, 1.543046], [-1.299578, 7.801833, 1.543046], [1.276508, 7.895689, 1.543046], [-1.417117, 11.685151, 1.543046], [2.949113, 3.988907, 0.0], [-0.114509, 7.743172, 0.0], [1.337189, 1.877133, 1.543046], [1.497415, 9.854947, 1.543046], [4.300404, 1.055887, 0.0], [-1.4658, 10.676192, 0.0], [-0.014102, 4.810153, 1.543046], [2.848706, 6.921927, 1.543046]]}, "structure_after_relaxing_A": {"symbols": ["O", "O", "O", "O", "O", "O", "O", "O", "O", "O", "O", "O", "In", "Ga", "Al", "Al", "Ga", "Ga", "Ga", "Ga"], "cell": [[5.738, 0.0, 0.0], [-2.903396, 11.732079, 0.0], [0.0, 0.0, 3.080298]], "positions": [[0.162706, 1.793648, 0.0], [2.635217, 1.847703, 0.0], [0.082099, 5.885325, 0.0], [2.837904, 6.087681, 0.0], [0.142266, 9.766845, 0.0], [2.626689, 9.802564, 0.0], [4.253973, -0.031778, 1.540149], [1.450672, 3.701046, 1.540149], [4.305955, 3.847283, 1.540149], [-1.253461, 7.901122, 1.540149], [1.280431, 8.010314, 1.540149], [-1.471769, 11.659952, 1.540149], [2.939546, 3.98281, 0.0], [-0.080175, 7.816358, 0.0], [1.27031, 1.757568, 1.540149], [1.483095, 9.892453, 1.540149], [4.270321, 0.970428, 0.0], [-1.493388, 10.663889, 0.0], [0.034672, 4.877332, 1.540149], [2.868975, 7.088251, 1.540149]]}}, {"material": "β-Ga₂O₃", "is_an_ordered_model_of_an_alloy": false, "strains_along_the_cell_vectors_in_the_plane_percent": [-1.22, -1.37], "principal_strains_in_the_plane_percent": [-1.43, -1.21], "strain_along_the_growth_percent": 0.84, "mean_bonds_A": {"Ga–O": 1.988, "Ga–O in tetrahedra": 1.836}, "electronic_permittivity_r2scan": 3.75, "share_of_exact_exchange": 0.267, "orbitals_of_the_edges_r2scan": {"valence": {"O 2p": 0.985, "Ga 3d": 0.013}, "conduction": {"O 2s": 0.324, "O 2p": 0.011, "Ga 4s": 0.658, "Ga 4p": 0.007}}, "gap_eV": {"r²SCAN": 3.161, "HSE06": 4.311, "dielectric-dependent hybrid": 5.204, "that hybrid with spin–orbit coupling": 5.204}, "structure_before_relaxing_A": {"symbols": ["O", "O", "O", "O", "O", "O", "O", "O", "O", "O", "O", "O", "Ga", "Ga", "Ga", "Ga", "Ga", "Ga", "Ga", "Ga"], "cell": [[5.738, 0.0, 0.0], [-2.903396, 11.732079, 0.0], [0.0, 0.0, 3.063247]], "positions": [[0.15212, 1.935793, 0.0], [2.728206, 2.02965, 0.0], [0.034582, 5.819111, 0.0], [2.800022, 5.912968, 0.0], [0.106397, 9.70243, 0.0], [2.682484, 9.796286, 0.0], [4.25172, 0.046928, 1.531623], [1.558095, 3.83639, 1.531623], [4.134182, 3.930247, 1.531623], [-1.299578, 7.801833, 1.531623], [1.276508, 7.895689, 1.531623], [-1.417117, 11.685151, 1.531623], [2.949113, 3.988907, 0.0], [-0.114509, 7.743172, 0.0], [1.337189, 1.877133, 1.531623], [1.497415, 9.854947, 1.531623], [4.300404, 1.055887, 0.0], [-1.4658, 10.676192, 0.0], [-0.014102, 4.810153, 1.531623], [2.848706, 6.921927, 1.531623]]}, "structure_after_relaxing_A": {"symbols": ["O", "O", "O", "O", "O", "O", "O", "O", "O", "O", "O", "O", "Ga", "Ga", "Ga", "Ga", "Ga", "Ga", "Ga", "Ga"], "cell": [[5.738, 0.0, 0.0], [-2.903396, 11.732079, 0.0], [0.0, 0.0, 3.06445]], "positions": [[0.144521, 1.948609, 0.0], [2.720323, 2.024743, 0.0], [0.021279, 5.822645, 0.0], [2.813325, 5.909434, 0.0], [0.114281, 9.707337, 0.0], [2.690083, 9.783471, 0.0], [4.265023, 0.043394, 1.532225], [1.565979, 3.841297, 1.532225], [4.141781, 3.917431, 1.532225], [-1.307177, 7.814649, 1.532225], [1.268624, 7.890783, 1.532225], [-1.430419, 11.688685, 1.532225], [2.953961, 3.995037, 0.0], [-0.119357, 7.737042, 0.0], [1.332341, 1.871003, 1.532225], [1.502263, 9.861077, 1.532225], [4.296075, 1.054039, 0.0], [-1.461471, 10.67804, 0.0], [-0.009773, 4.812001, 1.532225], [2.844377, 6.920079, 1.532225]]}}], "superlattice": {"thicknesses_A": {"β-Al₀.₅In₀.₂₅Ga₁.₂₅O₃": 10.8, "β-Ga₂O₃": 10.7}, "atoms_held": [2, 5, 9, 12, 16, 19, 22, 25, 29, 32, 36, 39, 44, 47, 50, 53, 58, 61, 64, 67, 71, 74, 78, 81, 85, 88, 93, 96, 100, 103, 107, 110, 113, 116, 121, 124, 127, 130, 135, 138], "structure_before_relaxing_A": {"symbols": ["O", "O", "O", "O", "O", "O", "O", "O", "O", "O", "O", "O", "O", "O", "O", "O", "O", "O", "O", "O", "O", "O", "O", "O", "O", "O", "O", "O", "O", "O", "O", "O", "O", "O", "O", "O", "O", "O", "O", "O", "O", "O", "In", "In", "In", "In", "Ga", "Ga", "Ga", "Al", "Al", "Al", "Al", "Al", "Al", "Al", "Ga", "Ga", "Ga", "Ga", "Ga", "Ga", "Ga", "Ga", "Ga", "Ga", "Ga", "Ga", "Ga", "Ga", "O", "O", "O", "O", "O", "O", "O", "O", "O", "O", "O", "O", "O", "O", "O", "O", "O", "O", "O", "O", "O", "O", "O", "O", "O", "O", "O", "O", "O", "O", "O", "O", "O", "O", "O", "O", "O", "O", "O", "O", "O", "O", "Ga", "Ga", "Ga", "Ga", "Ga", "Ga", "Ga", "Ga", "Ga", "Ga", "Ga", "Ga", "Ga", "Ga", "Ga", "Ga", "Ga", "Ga", "Ga", "Ga", "Ga", "Ga", "Ga", "Ga", "Ga", "Ga", "Ga", "Ga"], "cell": [[5.738, 0.0, 0.0], [-2.903396, 11.732079, 0.0], [0.0, 0.0, 21.506618]], "positions": [[0.162706, 1.793648, 0.0], [0.162706, 1.793648, 3.080298], [0.162706, 1.793648, 6.160596], [0.162706, 1.793648, 9.240894], [2.635217, 1.847703, 3.080298], [2.635217, 1.847703, 6.160596], [2.635217, 1.847703, 9.240894], [0.082099, 5.885325, 0.0], [0.082099, 5.885325, 3.080298], [0.082099, 5.885325, 6.160596], [0.082099, 5.885325, 9.240894], [2.837904, 6.087681, 3.080298], [2.837904, 6.087681, 6.160596], [2.837904, 6.087681, 9.240894], [0.142266, 9.766845, 0.0], [0.142266, 9.766845, 3.080298], [0.142266, 9.766845, 6.160596], [0.142266, 9.766845, 9.240894], [2.626689, 9.802564, 3.080298], [2.626689, 9.802564, 6.160596], [2.626689, 9.802564, 9.240894], [1.350577, 11.700301, 1.540149], [1.350577, 11.700301, 4.620447], [1.350577, 11.700301, 7.700745], [1.450672, 3.701046, 1.540149], [1.450672, 3.701046, 4.620447], [1.450672, 3.701046, 7.700745], [1.450672, 3.701046, 10.781043], [4.305955, 3.847283, 1.540149], [4.305955, 3.847283, 4.620447], [4.305955, 3.847283, 7.700745], [-1.253461, 7.901122, 1.540149], [-1.253461, 7.901122, 4.620447], [-1.253461, 7.901122, 7.700745], [-1.253461, 7.901122, 10.781043], [1.280431, 8.010314, 1.540149], [1.280431, 8.010314, 4.620447], [1.280431, 8.010314, 7.700745], [-1.471769, 11.659952, 1.540149], [-1.471769, 11.659952, 4.620447], [-1.471769, 11.659952, 7.700745], [-1.471769, 11.659952, 10.781043], [2.939546, 3.98281, 0.0], [2.939546, 3.98281, 3.080298], [2.939546, 3.98281, 6.160596], [2.939546, 3.98281, 9.240894], [-0.080175, 7.816358, 3.080298], [-0.080175, 7.816358, 6.160596], [-0.080175, 7.816358, 9.240894], [1.27031, 1.757568, 1.540149], [1.27031, 1.757568, 4.620447], [1.27031, 1.757568, 7.700745], [1.483095, 9.892453, 1.540149], [1.483095, 9.892453, 4.620447], [1.483095, 9.892453, 7.700745], [1.483095, 9.892453, 10.781043], [4.270321, 0.970428, 0.0], [4.270321, 0.970428, 3.080298], [4.270321, 0.970428, 6.160596], [4.270321, 0.970428, 9.240894], [-1.493388, 10.663889, 3.080298], [-1.493388, 10.663889, 6.160596], [-1.493388, 10.663889, 9.240894], [0.034672, 4.877332, 1.540149], [0.034672, 4.877332, 4.620447], [0.034672, 4.877332, 7.700745], [2.868975, 7.088251, 1.540149], [2.868975, 7.088251, 4.620447], [2.868975, 7.088251, 7.700745], [2.868975, 7.088251, 10.781043], [0.144521, 1.948609, 12.313268], [0.144521, 1.948609, 15.377718], [0.144521, 1.948609, 18.442168], [2.720323, 2.024743, 12.313268], [2.720323, 2.024743, 15.377718], [2.720323, 2.024743, 18.442168], [2.720323, 2.024743, -0.0], [0.021279, 5.822645, 12.313268], [0.021279, 5.822645, 15.377718], [0.021279, 5.822645, 18.442168], [2.813325, 5.909434, 12.313268], [2.813325, 5.909434, 15.377718], [2.813325, 5.909434, 18.442168], [2.813325, 5.909434, -0.0], [0.114281, 9.707337, 12.313268], [0.114281, 9.707337, 15.377718], [0.114281, 9.707337, 18.442168], [2.690083, 9.783471, 12.313268], [2.690083, 9.783471, 15.377718], [2.690083, 9.783471, 18.442168], [2.690083, 9.783471, -0.0], [4.265023, 0.043394, 10.781043], [4.265023, 0.043394, 13.845493], [4.265023, 0.043394, 16.909943], [4.265023, 0.043394, 19.974393], [1.565979, 3.841297, 13.845493], [1.565979, 3.841297, 16.909943], [1.565979, 3.841297, 19.974393], [4.141781, 3.917431, 10.781043], [4.141781, 3.917431, 13.845493], [4.141781, 3.917431, 16.909943], [4.141781, 3.917431, 19.974393], [-1.307177, 7.814649, 13.845493], [-1.307177, 7.814649, 16.909943], [-1.307177, 7.814649, 19.974393], [1.268624, 7.890783, 10.781043], [1.268624, 7.890783, 13.845493], [1.268624, 7.890783, 16.909943], [1.268624, 7.890783, 19.974393], [-1.430419, 11.688685, 13.845493], [-1.430419, 11.688685, 16.909943], [-1.430419, 11.688685, 19.974393], [2.953961, 3.995037, 12.313268], [2.953961, 3.995037, 15.377718], [2.953961, 3.995037, 18.442168], [-0.119357, 7.737042, 12.313268], [-0.119357, 7.737042, 15.377718], [-0.119357, 7.737042, 18.442168], [-0.119357, 7.737042, -0.0], [1.332341, 1.871003, 10.781043], [1.332341, 1.871003, 13.845493], [1.332341, 1.871003, 16.909943], [1.332341, 1.871003, 19.974393], [1.502263, 9.861077, 13.845493], [1.502263, 9.861077, 16.909943], [1.502263, 9.861077, 19.974393], [4.296075, 1.054039, 12.313268], [4.296075, 1.054039, 15.377718], [4.296075, 1.054039, 18.442168], [-1.461471, 10.67804, 12.313268], [-1.461471, 10.67804, 15.377718], [-1.461471, 10.67804, 18.442168], [-1.461471, 10.67804, -0.0], [-0.009773, 4.812001, 10.781043], [-0.009773, 4.812001, 13.845493], [-0.009773, 4.812001, 16.909943], [-0.009773, 4.812001, 19.974393], [2.844377, 6.920079, 13.845493], [2.844377, 6.920079, 16.909943], [2.844377, 6.920079, 19.974393]]}, "structure_after_relaxing_A": {"symbols": ["O", "O", "O", "O", "O", "O", "O", "O", "O", "O", "O", "O", "O", "O", "O", "O", "O", "O", "O", "O", "O", "O", "O", "O", "O", "O", "O", "O", "O", "O", "O", "O", "O", "O", "O", "O", "O", "O", "O", "O", "O", "O", "In", "In", "In", "In", "Ga", "Ga", "Ga", "Al", "Al", "Al", "Al", "Al", "Al", "Al", "Ga", "Ga", "Ga", "Ga", "Ga", "Ga", "Ga", "Ga", "Ga", "Ga", "Ga", "Ga", "Ga", "Ga", "O", "O", "O", "O", "O", "O", "O", "O", "O", "O", "O", "O", "O", "O", "O", "O", "O", "O", "O", "O", "O", "O", "O", "O", "O", "O", "O", "O", "O", "O", "O", "O", "O", "O", "O", "O", "O", "O", "O", "O", "O", "O", "Ga", "Ga", "Ga", "Ga", "Ga", "Ga", "Ga", "Ga", "Ga", "Ga", "Ga", "Ga", "Ga", "Ga", "Ga", "Ga", "Ga", "Ga", "Ga", "Ga", "Ga", "Ga", "Ga", "Ga", "Ga", "Ga", "Ga", "Ga"], "cell": [[5.738, 0.0, 0.0], [-2.903396, 11.732079, 0.0], [0.0, 0.0, 21.506618]], "positions": [[0.141042, 1.859587, 0.071073], [0.159929, 1.807588, 3.094958], [0.162706, 1.793648, 6.160596], [0.129257, 1.850789, 9.182048], [2.634962, 1.854334, 3.095214], [2.635217, 1.847703, 6.160596], [2.654227, 1.869616, 9.183761], [0.039171, 5.845523, -0.01754], [0.078196, 5.87584, 3.077962], [0.082099, 5.885325, 6.160596], [0.044743, 5.847963, 9.264654], [2.836861, 6.087958, 3.088778], [2.837904, 6.087681, 6.160596], [2.816399, 6.078168, 9.222666], [0.130193, 9.74328, 0.059119], [0.140644, 9.764327, 3.087821], [0.142266, 9.766845, 6.160596], [0.13732, 9.748928, 9.247724], [2.628682, 9.795686, 3.095779], [2.626689, 9.802564, 6.160596], [2.619014, 9.808044, 9.225228], [1.349916, 11.694012, 1.561975], [1.350577, 11.700301, 4.620447], [1.343127, 11.687564, 7.692183], [1.470384, 3.716442, 1.537107], [1.450672, 3.701046, 4.620447], [1.46691, 3.712574, 7.711793], [1.516357, 3.798816, 10.87706], [4.30495, 3.843001, 1.525429], [4.305955, 3.847283, 4.620447], [4.298471, 3.859817, 7.715417], [-1.252665, 7.884499, 1.549117], [-1.253461, 7.901122, 4.620447], [-1.252869, 7.898969, 7.705595], [-1.281615, 7.853357, 10.784545], [1.270792, 7.993097, 1.557007], [1.280431, 8.010314, 4.620447], [1.274766, 8.00179, 7.701158], [-1.471452, 11.68043, 1.56008], [-1.471769, 11.659952, 4.620447], [-1.474734, 11.665361, 7.700907], [-1.448069, 11.652552, 10.768332], [2.965244, 3.994728, -0.041083], [2.946669, 3.99311, 3.074354], [2.939546, 3.98281, 6.160596], [2.966059, 3.99404, 9.289735], [-0.080127, 7.80323, 3.084287], [-0.080175, 7.816358, 6.160596], [-0.090686, 7.783573, 9.254127], [1.288972, 1.783243, 1.578787], [1.27031, 1.757568, 4.620447], [1.286023, 1.773924, 7.67768], [1.469419, 9.87876, 1.578024], [1.483095, 9.892453, 4.620447], [1.479392, 9.87945, 7.691635], [1.47245, 9.874092, 10.749586], [4.276973, 0.985308, 0.044216], [4.27122, 0.98029, 3.091246], [4.270321, 0.970428, 6.160596], [4.269943, 0.960799, 9.221725], [-1.494681, 10.660916, 3.086235], [-1.493388, 10.663889, 6.160596], [-1.494145, 10.650545, 9.22741], [0.040057, 4.865803, 1.537569], [0.034672, 4.877332, 4.620447], [0.041494, 4.871101, 7.703192], [2.864885, 7.089286, 1.551121], [2.868975, 7.088251, 4.620447], [2.8686, 7.086132, 7.697955], [2.848625, 7.010233, 10.798625], [0.132141, 1.885218, 12.311179], [0.144521, 1.948609, 15.377718], [0.145669, 1.901712, 18.440691], [2.708359, 1.998997, 12.316985], [2.720323, 2.024743, 15.377718], [2.706219, 2.006396, 18.444227], [2.65289, 1.871871, 0.0711], [0.047358, 5.873554, 12.341097], [0.021279, 5.822645, 15.377718], [0.044176, 5.865651, 18.414402], [2.817891, 5.926613, 12.293747], [2.813325, 5.909434, 15.377718], [2.821459, 5.924723, 18.461404], [2.819657, 6.075409, 0.030501], [0.126932, 9.730946, 12.26804], [0.114281, 9.707337, 15.377718], [0.119179, 9.722408, 18.433648], [2.647746, 9.790463, 12.240801], [2.690083, 9.783471, 15.377718], [2.687236, 9.768646, 18.452737], [2.653787, 9.788554, 0.088226], [4.258182, -0.019985, 10.777234], [4.25732, 0.035029, 13.851395], [4.265023, 0.043394, 16.909943], [4.261764, 0.038256, 19.978596], [1.559628, 3.835326, 13.85014], [1.565979, 3.841297, 16.909943], [1.519147, 3.801983, 19.882543], [4.223202, 3.88434, 10.945024], [4.144878, 3.927787, 13.86955], [4.141781, 3.917431, 16.909943], [4.226044, 3.878747, 19.8176], [-1.312754, 7.83702, 13.845458], [-1.307177, 7.814649, 16.909943], [-1.286333, 7.866343, 19.973417], [1.278267, 7.975244, 10.775593], [1.274236, 7.904693, 13.844712], [1.268624, 7.890783, 16.909943], [1.263942, 7.928611, 19.97957], [-1.441916, 11.662097, 13.834136], [-1.430419, 11.688685, 16.909943], [-1.454856, 11.641693, 19.987509], [2.941667, 3.979942, 12.366992], [2.953961, 3.995037, 15.377718], [2.940339, 3.984787, 18.40001], [-0.107842, 7.779106, 12.322367], [-0.119357, 7.737042, 15.377718], [-0.112335, 7.771312, 18.430518], [-0.096801, 7.781352, 0.000289], [1.27527, 1.813949, 10.754942], [1.324231, 1.843982, 13.833664], [1.332341, 1.871003, 16.909943], [1.281998, 1.812446, 19.999294], [1.51199, 9.867368, 13.830066], [1.502263, 9.861077, 16.909943], [1.511536, 9.88098, 20.004977], [4.27151, 1.01499, 12.297106], [4.296075, 1.054039, 15.377718], [4.280421, 1.048147, 18.444558], [-1.483785, 10.651203, 12.297392], [-1.461471, 10.67804, 15.377718], [-1.46779, 10.671193, 18.43714], [-1.480541, 10.664571, 0.0378], [0.00661, 4.857031, 10.824628], [-0.008492, 4.820215, 13.845962], [-0.009773, 4.812001, 16.909943], [0.007399, 4.854381, 19.930749], [2.846972, 6.922565, 13.841595], [2.844377, 6.920079, 16.909943], [2.85689, 6.998967, 19.95765]]}}, "run_times": ["r²SCAN relaxation of a strained layer in the DFT code (20 atoms): 160 s on 16 vCPUs (Intel Xeon).", "r²SCAN bands and permittivity of a strained layer in the DFT code (20 atoms): 514 s on 16 vCPUs (Intel Xeon).", "r²SCAN, HSE06, dielectric-dependent hybrid and spin–orbit levels of a strained layer in the DFT code (20 atoms): 104 s on 16 vCPUs (Intel Xeon).", "r²SCAN relaxation of a strained layer in the DFT code (20 atoms): 20 s on 16 vCPUs (AMD EPYC).", "r²SCAN bands and permittivity of a strained layer in the DFT code (20 atoms): 316 s on 16 vCPUs (AMD EPYC).", "r²SCAN, HSE06, dielectric-dependent hybrid and spin–orbit levels of a strained layer in the DFT code (20 atoms): 64 s on 16 vCPUs (AMD EPYC).", "r²SCAN relaxation of the superlattice (140 atoms): 184 s on 16 vCPUs (AMD EPYC)."]}